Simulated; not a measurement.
{"formula": "Sc2Au6In", "space_group": "C2/m", "property": "Mössbauer parameters", "of": {"nucleus": "197Au"}, "method": {"name": "r²SCAN", "program": "dft", "known_error": "Those of linear gold(I) were 11 to 38% too small, and those of square-planar gold(III) up to 1.9 mm/s off, most of all where the measured one is near zero."}, "notes": ["Spin–orbit coupling is left out, which can move the gradients at and beside Au and In. In our tests it moved some heavy elements' by next to nothing, and Bi's in Bi₂Se₃ by over half.", "Where the asymmetry is near 1, the signs and Vzz's axis say little.", "The line was fitted to shifts from −1.47 to +2.45 mm/s, so one outside that range may be further off."], "values": {"sites": {"Au1": {"isomer_shift_mm_per_s": null, "quadrupole_splitting_mm_per_s": 1.31, "Vzz_1e21_V_per_m2": 11.0, "asymmetry": 0.88, "Vzz_axis": "along b"}, "Au2": {"isomer_shift_mm_per_s": null, "quadrupole_splitting_mm_per_s": -1.49, "Vzz_1e21_V_per_m2": -13.9, "asymmetry": 0.23, "Vzz_axis": "at 17° to its shortest bond (to Au)"}}}, "structure": {"cell": {"a": 5.016, "b": 15.194, "c": 5.029, "beta": 119.25}, "sites": [["Sc", "4g", 0, 0.1643, 0], ["Au", "4i", 0.3323, 0, 0.1721], ["Au", "8j", 0.1619, 0.3293, 0.3246], ["In", "2c", 0, 0, 0.5]], "relaxed_in": "r²SCAN", "starting_structure": "a calculated one from the Alexandria database"}, "ground_state": {"method": "r²SCAN", "program": "dft", "energy_above_hull_meV_per_atom": 48, "magnetic_order": "none"}, "notes_on_the_results": {"notes": ["The parameters are for atoms at rest. Velocities are for the γ ray of 77.3 keV. The splitting has the sign of eQVzz, for the ground level's tabulated quadrupole moment Q of +547 mb (Stone, IAEA, INDC(NDS)-0833, 2021). A site's number counts its element's sites in the structure's order.", "At Au1 the isomer shift comes out as +2.23 mm/s.", "At Au2 the isomer shift comes out as +3.54 mm/s.", "By Löwdin's projections in the DFT code, Au1's d orbitals hold 9.69 electrons, and dxy + dx²−y² − (dxz + dyz)/2 − dz² is −0.01, with z along the axis of Vzz; Au2's d orbitals hold 9.66 electrons, and dxy + dx²−y² − (dxz + dyz)/2 − dz² is +0.01, with z along the axis of Vzz. These counts move charge from anions to cations, so they compare only between sites with like neighbours, and to about 0.03 electron. A positive imbalance makes Vzz more positive, but uneven p orbitals, which aren't counted, often outweigh it.", "The isomer shift is against a source in Pt, from the density at the nucleus by a straight line that is fitted to the measured shifts of 12 sites. It misses those by nearly a fifth of their range, so the shift isn't given as a value."]}, "run_times": {"this_property": ["r²SCAN single point with electric field gradients (9 atoms, 2,808 k-points): 49 s on 16 vCPUs (Intel Xeon).", "r²SCAN single point with electric field gradients on a coarser k-mesh as a check (9 atoms, 1,404 k-points): 30 s on 16 vCPUs (Intel Xeon).", "r²SCAN single point (9 atoms, 600 k-points): 17 s on 16 vCPUs (AMD EPYC).", "Together these used 26 vCPU-minutes."]}}